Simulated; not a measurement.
{"formula": "Ti6Ni5Rh", "space_group": "C2/m", "property": "magnetic ground state among collinear orders", "method": {"name": "r²SCAN", "program": "dft", "known_error": "On metals with no moment on V to Ni or in an f shell in our tests, it told rightly whether a magnet has a net moment or is an antiferromagnet in 4 of 7, gave moments to 7 of 18 that have no magnetic order, and made weak magnets' moments several times too large. Its competing phases and elements may have used any of our builds. Put on one zero, their energies agreed within 0.13 meV per atom in nine of ten, but about one magnetic run in fifty ended in another state."}, "notes": ["The moments are spins alone, and a site's is that within a sphere whose radius is about 0.4 of its atom's shortest bond.", "A label such as Ti1 counts that element's sites, in the structure's order.", "The polarisation is averaged over about 0.1 eV.", "Moments that are too large can reverse the polarisation's sign, as they do in iron.", "In our tests r²SCAN made most magnetic metals' net moments too large, a few by over half. A weak moment can be several times too large, and even a large one may not be real."], "caution": "Some of these results are doubtful; see the notes after them.", "structure": {"cell": {"a": 13.391, "b": 5.649, "c": 4.518, "beta": 107.99}, "sites": [["Ti", "4g", 0, 0.2465, 0], ["Ti", "8j", 0.1729, 0.2486, 0.712], ["Ni", "2c", 0, 0, 0.5], ["Ni", "4i", 0.1608, 0, 0.2432], ["Ni", "4i", 0.3353, 0, 0.7585], ["Rh", "2d", 0, 0.5, 0.5]], "relaxed_in": "r²SCAN", "starting_structure": "a calculated one from the Alexandria database"}, "values": {"magnetic_order": "ferromagnetic", "kind_of_order_is_decided_in_this_method": false, "net_moment_μB_per_formula_unit": 2.06, "magnetisation_T": 0.15, "site_moments_μB": {"Ti1": 0.14, "Ti2": 0.25, "Ni1": 0.15, "Ni2": 0.11, "Ni3": 0.07, "Rh": -0.07}, "spin_polarisation_at_fermi_level_percent": 31, "list_of_orders": [{"order": "parallel spins", "energy_meV_per_magnetic_atom": 0}, {"order": "no moments", "energy_meV_per_magnetic_atom": 2.8}]}, "ground_state": {"method": "r²SCAN", "program": "dft", "energy_above_hull_meV_per_atom": 46}, "notes_on_the_results": {"notes": ["By their coarse meshes of k-points, the list's energies can be several meV off.", "The magnetic order is undecided, since the lowest states are too close to rank with confidence. One of them has no moments, and the values are for another. DFT often gives a metal weak moments that the real one lacks, so this one's may not be real.", "This is the lowest state found from seven collinear starts. The list's distances and energies, per magnetic atom, are from rougher runs with fewer k-points, on the structure relaxed from parallel spins. With the two compared states relaxed and with the full k-points, the best other state lies 2.1 meV per magnetic atom higher. The atoms that count as magnetic here are all of the Ti and 1/5 of the Ni."]}}